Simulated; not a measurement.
{"formula": "La3YO6", "space_group": "Ia-3", "property": "phonon spectrum", "method": {"name": "harmonic phonons by finite displacements in r²SCAN", "program": "The DFT code for the forces and phonopy 4.13 for the interpolation, with our own scripts for the force constants and sums", "known_error": "In our tests of r²SCAN on insulators without moments, the highest optical frequency at Γ, without any longitudinal shift, was typically 1.3% from the measured one (91 crystals) and the entropy at 298 K 1.2% (62), with nine in ten within about 6 and 4%, but one soft polar mode was 30% too low."}, "notes": ["The force constants are from frozen waves at 3 distinct wavevectors, on a superlattice that is at least 19 Å across.", "The LO–TO splitting is from Born charges and ε∞ found by perturbation theory with r²SCAN.", "The optical frequencies at Γ are without the shift of the longitudinal modes.", "The sums over the modes are given whether or not the crystal survives to each temperature, and leave out anharmonicity and thermal expansion.", "An instability between the calculated wavevectors could be missed, as could a weak one to a uniform strain.", "The Debye temperature is that of a Debye spectrum with the same mean frequency, and can lie far from the usual one, which rests on the sound waves.", "The dispersion's lines are in the reciprocal axes of the conventional cell, and run from Γ up to the wave that doubles the primitive cell. A point with * is interpolated, which is least sure for the lowest branches, and can make a real mode imaginary. At ζ = 0 the longitudinal modes have their shift for that direction. Only the lowest and the highest modes are listed, and … stands for the rest.", "The remaining notes are on the crystal's structure and ground state.", "The gap in r²SCAN is typically 20 to 30% too narrow, by our tests."], "structure": {"cell": {"a": 11.192}, "sites": [["La", "24d", 0.2815, 0, 0.25], ["Y", "8a", 0, 0, 0], ["O", "48e", 0.0954, 0.1343, 0.6266]], "relaxed_in": "r²SCAN", "starting_structure": "an ordered model of a disordered alloy, made by putting other elements into a structure from the Materials Project or the Crystallography Open Database and relaxing it with the learned potential PET-OMat"}, "values": {"has_imaginary_modes": false, "highest_frequency_cm-1": 551, "optical_frequencies_at_gamma_cm-1": [88, 88, 88, 93, 93, 93, 95, 95, 95, 99, 99, 102, 118, 124, 124, 124, 129, 129, 129, 132, 132, 132, 141, 141, 144, 144, 144, 163, 163, 163, 175, 175, 175, 180, 191, 191, 191, 196, 196, 196, 198, 198, 229, 229, 229, 236, 236, 236, 255, 265, 265, 265, 267, 267, 267, 270, 270, 270, 274, 274, 274, 278, 278, 283, 283, 283, 283, 283, 283, 285, 285, 292, 296, 296, 296, 309, 309, 309, 309, 309, 318, 318, 318, 336, 336, 338, 338, 338, 343, 343, 360, 360, 360, 373, 373, 373, 385, 385, 385, 394, 394, 394, 475, 475, 475, 475, 505, 505, 505, 510, 516, 516, 527, 527, 531, 531, 531], "highest_longitudinal_frequency_at_gamma_cm-1": 551, "frequencies_at_zone_boundary_cm-1": {"N": [53, 53, 64, 64, 77, 77, 90, 90, 96, 96, 99, 99, 108, 108, 111, 111, 116, 116, 121, 121, 123, 123, 126, 126, 135, 135, 137, 137, 149, 149, 152, 152, 168, 168, 173, 173, 181, 181, 200, 200, 207, 207, 213, 213, 215, 215, 220, 220, 237, 237, 250, 250, 254, 254, 257, 257, 259, 259, 262, 262, 265, 265, 275, 275, 276, 276, 282, 282, 286, 286, 289, 289, 293, 293, 301, 301, 309, 309, 309, 309, 316, 316, 319, 319, 328, 328, 331, 331, 337, 337, 339, 339, 359, 359, 371, 371, 380, 380, 385, 385, 388, 388, 392, 392, 478, 478, 482, 482, 496, 496, 508, 508, 513, 513, 520, 520, 536, 536, 544, 544], "H": [68, 68, 72, 72, 72, 87, 87, 89, 91, 91, 91, 91, 100, 100, 100, 104, 104, 104, 113, 113, 130, 130, 130, 144, 144, 144, 147, 147, 147, 150, 151, 159, 159, 159, 182, 182, 182, 193, 193, 193, 197, 197, 211, 211, 217, 217, 217, 217, 233, 233, 239, 239, 239, 247, 252, 252, 252, 265, 265, 268, 268, 268, 274, 274, 274, 281, 281, 285, 285, 285, 291, 291, 291, 292, 292, 299, 299, 299, 307, 317, 317, 317, 319, 326, 326, 326, 333, 335, 335, 335, 336, 365, 365, 365, 373, 373, 379, 379, 379, 386, 386, 386, 396, 396, 472, 472, 472, 499, 504, 504, 504, 506, 506, 506, 528, 528, 528, 547, 547, 547]}, "dispersion_cm-1": {"(ζ, 0, 0)": {"ζ = 0": [0, 0, 0, 88, 88, 88, 93, 93, 93, 95, 95, 95, 99, 99, 102, 118, 124, 124, 124, 129, 129, 129, 131, 131, 132, 141, 141, 144, 144, 145, "…", 510, 516, 516, 527, 527, 531, 531, 531, 551], "ζ = 1/2*": [42, 44, 79, 80, 81, 83, 86, 87, 88, 90, 99, 99, 101, 103, 110, "…", 528, 529, 539, 543, 548], "ζ = 1": [68, 68, 72, 72, 72, 87, 87, 89, 91, 91, 91, 91, 100, 100, 100, 104, 104, 104, 113, 113, 130, 130, 130, 144, 144, 144, 147, 147, 147, 150, 151, 159, 159, 159, "…", 499, 504, 504, 504, 506, 506, 506, 528, 528, 528, 547, 547, 547]}, "(ζ, ζ, 0)": {"ζ = 0": [0, 0, 0, 88, 88, 88, 93, 93, 93, 95, 95, 95, 99, 99, 102, 118, 124, 124, 124, 129, 129, 129, 131, 131, 132, 141, 141, 144, 144, 145, "…", 510, 516, 516, 527, 527, 531, 531, 531, 551], "ζ = 1/4*": [28, 31, 57, 74, 84, 84, 87, 89, 92, 97, 99, 101, 105, 109, 109, "…", 523, 533, 536, 538, 549], "ζ = 1/2": [53, 53, 64, 64, 77, 77, 90, 90, 96, 96, 99, 99, 108, 108, 111, 111, 116, 116, 121, 121, 123, 123, 126, 126, 135, 135, 137, 137, 149, 149, "…", 508, 508, 513, 513, 520, 520, 536, 536, 544, 544]}, "(ζ, ζ, ζ)": {"ζ = 0": [0, 0, 0, 88, 88, 88, 93, 93, 93, 95, 95, 95, 99, 99, 102, 118, 124, 124, 124, 129, 129, 129, 131, 131, 132, 141, 141, 144, 144, 145, "…", 510, 516, 516, 527, 527, 531, 531, 531, 551], "ζ = 1/2*": [63, 63, 63, 63, 64, 64, 64, 64, 105, 105, 105, 105, 114, 114, 114, 114, 121, 121, 121, 121, 129, 129, 129, 129, 139, 139, 139, 139, 149, 149, 149, 149, 159, 159, 159, 159, 196, 196, 196, 196, 209, 209, 209, 209, 218, 218, 218, 218, 252, 252, 252, 252, 254, 254, 254, 254, 263, 263, 263, 263, "…", 391, 391, 391, 391, 481, 481, 481, 481, 502, 502, 502, 502, 516, 516, 516, 516, 539, 539, 539, 539], "ζ = 1": [68, 68, 72, 72, 72, 87, 87, 89, 91, 91, 91, 91, 100, 100, 100, 104, 104, 104, 113, 113, 130, 130, 130, 144, 144, 144, 147, 147, 147, 150, 151, 159, 159, 159, "…", 499, 504, 504, 504, 506, 506, 506, 528, 528, 528, 547, 547, 547]}}, "density_of_states": {"bin_width_cm-1": 40, "percent_of_modes": [0, 4, 11, 11, 7, 8, 14, 13, 9, 9, 0, 2, 7, 4]}, "mean_frequency_cm-1": 268, "mean_frequency_by_element_cm-1": {"La": 145, "Y": 176, "O": 344}, "debye_temperature_of_the_mean_frequency_K": 513, "widest_gap_cm-1": 76, "branch_groups": [{"branches": 104, "range_cm-1": [0, 396], "kinetic_energy_percent": {"O": 54, "La": 34, "Y": 11}}, {"branches": 16, "range_cm-1": [472, 551], "kinetic_energy_percent": {"O": 96}}], "zero_point_energy_meV_per_atom": 49.8, "vibrational_free_energy_meV_per_atom": {"50 K": 50, "100 K": 48, "200 K": 36, "298 K": 15, "600 K": -88, "1000 K": -282}, "vibrational_entropy_J_per_K_mol_atoms": {"50 K": 1.7, "100 K": 6.3, "200 K": 16.2, "298 K": 24.1, "600 K": 40.1, "1000 K": 52.5}, "isochoric_heat_capacity_J_per_K_mol_atoms": {"50 K": 3.7, "100 K": 10.2, "200 K": 18.2, "298 K": 21.3, "600 K": 23.9, "1000 K": 24.6}, "isochoric_specific_heat_at_298_K_J_per_g_K": 0.354, "mean_on_site_force_constant_N_per_m": {"La": 212, "Y": 191, "O": 122}, "rms_displacement_along_one_axis_at_298_K_Å": {"La": 0.07, "Y": 0.071, "O": 0.086}, "rms_displacement_along_one_axis_at_0_K_Å": {"La": 0.032, "Y": 0.036, "O": 0.059}}, "ground_state": {"method": "r²SCAN", "program": "dft", "energy_above_hull_meV_per_atom": 23, "magnetic_order": "none"}, "notes_on_the_results": {"notes": ["The zone's boundary is listed only where a wave doubles the cell. The softest mode there has 73% of its kinetic energy on La, 14% on Y and 13% on O, and moves the atoms mostly across the wavevector.", "The remaining notes are on the crystal's structure and ground state.", "Another structure of this formula, one built by analogy in space group R-3, lies 20 meV per atom below the crystal."]}, "run_times": {"this_property": ["r²SCAN single point (40 atoms, 32 k-points): 36 s on 4 vCPUs (AMD EPYC).", "r²SCAN single point, 48 runs: from 32 s (40 atoms, 32 k-points) to 81 s (80 atoms, 16 k-points) on 16 vCPUs (AMD EPYC), summing to 46 min.", "r²SCAN DFPT permittivity and Born charges with their ground state (40 atoms, 3×3×3 k-mesh, further k-points of its own for the field's response): 42 s on 16 vCPUs (AMD EPYC).", "phonopy, phonon spectrum and thermal properties from given force constants (40 atoms): 7 s on 4 vCPUs (Intel Xeon).", "phonopy, phonon density of states from given force constants (40 atoms): 2 s on 4 vCPUs (Intel Xeon).", "phonopy, phonon dispersion from given force constants (40 atoms): 3 s on 4 vCPUs (Intel Xeon).", "Together these used 12 vCPU-hours."]}}